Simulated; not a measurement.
{"formula": "RbAgUS3", "space_group": "Cmcm", "property": "band gap", "method": {"name": "HSE06, without phonons or spin–orbit coupling", "program": "dft", "known_error": "We have no test on such magnets, and in our tests on four magnetic dioxides of actinides HSE06 missed the measured gap by 0.3 eV on average."}, "notes": ["HSE06 with spin–orbit coupling isn't set up here for magnets.", "Spin–orbit coupling, which is left out, splits a partly filled f shell, and may change this gap markedly.", "Coordinates of k are in the reciprocal axes of the conventional cell.", "The remaining notes are on the crystal's structure and ground state.", "A partly filled 5f shell has several states in r²SCAN, and a calculation can end in one that is up to 0.1 eV per atom above the lowest, with another gap and another ranking of the magnetic orders.", "The ground state's moments on uranium are the spins alone, without the orbital moments that spin–orbit coupling brings. The real moments on uranium, and their order, may be quite different, or they may vanish.", "r²SCAN puts the filled 5f levels of uranium too high and the empty ones too low, so the real gap may be much wider than r²SCAN's.", "r²SCAN+rVV10 can choose the wrong magnetic order, or give one to a crystal that really has none."], "caution": "Some of these results are doubtful; see the notes after them.", "values": {"band_gap_eV": 2.38, "gap_type": "indirect", "valence_top_at": "Γ", "conduction_bottom_at": "zone-boundary point k = (0.5, 0.5, 0.5)", "least_direct_gap_eV": 2.54, "least_direct_gap_at": "zone-boundary point k = (0.5, 0.5, 0)", "band_gap_with_spin_orbit_eV": null}, "structure": {"cell": {"a": 4.108, "b": 14.315, "c": 10.503}, "sites": [["Rb", "4c", 0, 0.2587, 0.25], ["Ag", "4c", 0, 0.5461, 0.25], ["U", "4a", 0, 0, 0], ["S", "4c", 0, 0.9408, 0.25], ["S", "8f", 0, 0.376, 0.5401]], "relaxed_in": "r²SCAN+rVV10", "starting_structure": "a measured one from the Crystallography Open Database"}, "ground_state": {"method": "r²SCAN+rVV10", "program": "dft", "energy_above_hull_meV_per_atom": 0, "band_gap_eV": 0.42, "magnetic_order": "antiferromagnetic"}, "notes_on_the_results": {"notes": ["HSE06's state is the lower of two that were found with the d or f orbitals filled differently, by 4 meV per atom.", "The remaining notes are on the crystal's structure and ground state.", "In its magnetic order, a distortion shifts atoms by up to 0.01 Å, which is averaged out in the structure that is given."]}, "run_times": {"this_property": ["HSE06 single point with band energies, 2 runs (12 atoms, 24 k-points, bands at 6 k-points, spin-polarised): 12 to 13 min each on 16 vCPUs (AMD EPYC).", "PBEsol+U single point, 2 runs (12 atoms, 10 k-points, spin-polarised): 16 to 90 s each on 4 vCPUs (AMD EPYC).", "PBEsol+U search for the lowest filling of the orbitals (12 atoms, 10 k-points, spin-polarised, light settings): 4.6 min on 4 vCPUs (AMD EPYC).", "Together these used 7.1 vCPU-hours."]}}